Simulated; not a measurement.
{"formula": "(C4H4N2)(C4H4O4)", "space_group": "P-1", "property": "effective masses", "method": {"name": "r²SCAN+rVV10 without spin–orbit coupling or phonons, as the bare bands' conductivity masses, averaged over each edge's carriers at 300 K", "program": "The DFT code and BoltzTraP2 26.3.1"}, "notes": ["A carrier's mass is the harmonic mean over directions.", "The distance to the next band is the least at one k-point, among the states within 0.1 eV of the edge.", "Coordinates of k are in the reciprocal axes of the conventional cell.", "The remaining notes are on the crystal's structure and ground state.", "In a crystal of molecules, the gap in r²SCAN+rVV10 was typically 35 to 45% narrower than by G₀W₀ in our tests."], "caution": "Some of these results are doubtful; see the notes after them.", "values": {"electron_mass_mₑ": 2.4, "electron_masses_by_direction_mₑ": {"at 14° from [011]": 1.4, "at 19° from [1−10]": 3.1, "at 14° from [11−1]": 4.4}, "electron_density_of_states_mass_mₑ": 3.3, "effective_density_of_conduction_states_at_300_K_per_cm3": 1.5e+20, "conduction_bottom_at": "zone-boundary point k = (0.5, 0, 0.5)", "distance_to_the_next_conduction_band_eV": 0.26, "hole_mass_mₑ": 7.9, "hole_masses_by_direction_mₑ": {"at 17° from the normal to the bc plane": 3.5, "at 19° from the normal to the ac plane": 15, "at 15° from c": 46}, "hole_density_of_states_mass_mₑ": 13, "effective_density_of_valence_states_at_300_K_per_cm3": 1.1e+21, "valence_top_at": "near k = (0.44, 0.33, 0.47)", "distance_to_the_next_valence_band_eV": 0.0}, "structure": {"cell": {"a": 5.031, "b": 6.093, "c": 6.654, "alpha": 85.35, "beta": 83.62, "gamma": 85.47}, "sites": [["C", "2i", 0.0281, 0.1051, 0.4803], ["C", "2i", 0.1066, 0.6954, 0.9892], ["C", "2i", 0.1328, 0.3422, 0.8922], ["C", "2i", 0.2805, 0.1636, 0.3587], ["H", "2i", 0.1087, 0.7614, 0.4636], ["H", "2i", 0.1984, 0.8515, 0.9805], ["H", "2i", 0.2445, 0.2147, 0.8069], ["H", "2i", 0.4961, 0.4074, 0.2703], ["O", "2i", 0.3233, 0.3745, 0.3622], ["O", "2i", 0.4301, 0.0316, 0.2637], ["N", "2i", 0.2374, 0.5377, 0.8814]], "relaxed_in": "r²SCAN+rVV10", "starting_structure": "a measured one from the Crystallography Open Database"}, "ground_state": {"method": "r²SCAN+rVV10", "program": "dft", "energy_above_hull_meV_per_atom": 248, "magnetic_order": "none"}, "notes_on_the_results": {"notes": ["HSE06 puts the valence top at zone-boundary point k = (0.5, 0.5, 0), so the holes' masses may differ from these.", "The remaining notes are on the crystal's structure and ground state.", "Its volume ends 6% smaller than in the measured structure from which it began. The calculation leaves out thermal and zero-point expansion."], "on_the_method": {"known_error": "We have no test on crystals of molecules or on bands as narrow as its holes', whose masses depend strongly on the functional, and whose real carriers often hop as small polarons."}}, "run_times": {"this_property": ["r²SCAN+rVV10 single point with band energies, 6 runs (22 atoms, 48 k-points): from 5 s (bands at 1 k-point) to 12 s (bands at 320 k-points) on 16 vCPUs (AMD EPYC), summing to 48 s.", "BoltzTraP2, band interpolation and Boltzmann transport (22 atoms, 5 bands, 673 irreducible k-points): 13 s on 4 vCPUs (AMD EPYC).", "Together these used 14 vCPU-minutes."]}}